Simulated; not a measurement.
{"formula": "C6H18O6OsP3S6", "space_group": "C2/c", "property": "Mössbauer parameters", "of": {"nucleus": "189Os"}, "method": {"name": "r²SCAN+rVV10", "program": "dft", "known_error": "These runs use the DFT code's usual PAW data, as the ground state did."}, "notes": ["The parameters are for atoms at rest. Velocities are for the γ ray of 36.2 keV. The coupling is eQVzz, for the ground level's tabulated quadrupole moment Q of +860 mb (Stone, IAEA, INDC(NDS)-0833, 2021).", "The hyperfine field rests on the calculated magnetic order, leaves out its orbital and dipolar parts, which can be as large, and isn't given as a value. It has hardly been tested at this nucleus, and may be several times off.", "The isomer shift is against a source of ¹⁸⁹Ir, from the density at the nucleus by a straight line that is fitted to the measured shifts of 5 sites. So few sites, none of them in an alloy, make the known error itself unsure, and three of them are complex ions, which we calculated in salts of our own choice. We haven't compared this nucleus's calculated couplings with measured ones.", "Spin–orbit coupling is left out, which can move the gradients at and beside Os. In our tests it moved some heavy elements' by next to nothing, and Bi's in Bi₂Se₃ by over half.", "The gradients are those of the magnetic state, whose order, uneven filling of the orbitals or slight distortion can give a site a gradient or an asymmetry that the structure's symmetry forbids.", "The gradient at Os depends on how its open d shell is filled, which spin–orbit coupling, left out here, can change. In our tests on four salts of Fe with nearly degenerate d orbitals, the splittings were mostly 1.6 to 3 times too large.", "The remaining notes are on the crystal's structure and ground state.", "Without a U, the gap in r²SCAN+rVV10 of a compound with moments on an open d shell can be several times too narrow.", "The magnetic orders were compared without spin–orbit coupling, which is strong on Os, and can change which is lowest.", "r²SCAN+rVV10 can choose the wrong magnetic order, or give one to a crystal that really has none."], "caution": "The crystal's structure or ground state is in some doubt; see the notes after the results.", "structure": {"cell": {"a": 13.821, "b": 11.011, "c": 12.541, "beta": 96.17}, "sites": [["Os", "4e", 0, 0.1589, 0.25], ["H", "8f", 0.0847, 0.1351, 0.9932], ["H", "8f", 0.0799, 0.4002, 0.4527], ["H", "8f", 0.0818, 0.1969, 0.8609], ["H", "8f", 0.1073, 0.2985, 0.6627], ["H", "8f", 0.1002, 0.4457, 0.992], ["H", "8f", 0.1618, 0.2599, 0.9687], ["H", "8f", 0.181, 0.4815, 0.4098], ["H", "8f", 0.2087, 0.3039, 0.764], ["H", "8f", 0.2225, 0.2388, 0.6358], ["C", "8f", 0.1059, 0.4885, 0.4284], ["C", "8f", 0.1277, 0.1773, 0.9353], ["C", "8f", 0.1858, 0.3087, 0.6781], ["P", "4e", 0, 0.4374, 0.25], ["P", "8f", 0.1836, 0.0252, 0.3519], ["O", "8f", 0.046, 0.4666, 0.8347], ["O", "8f", 0.2066, 0.0977, 0.915], ["O", "8f", 0.2076, 0.4273, 0.6377], ["S", "8f", 0.0949, 0.3204, 0.1932], ["S", "8f", 0.0904, 0.1316, 0.4225], ["S", "8f", 0.1203, 0.0059, 0.2021]], "relaxed_in": "r²SCAN+rVV10", "starting_structure": "a measured one from the Crystallography Open Database"}, "values": {"sites": {"Os": {"isomer_shift_mm_per_s": 1.4, "quadrupole_coupling_mm_per_s": -21.27, "Vzz_1e21_V_per_m2": -29.9, "asymmetry": 0.07, "Vzz_axis": "at 49° to its shortest bond (to S)", "contact_hyperfine_field_T": null}}}, "ground_state": {"method": "r²SCAN+rVV10", "program": "dft", "energy_above_hull_meV_per_atom": 163, "magnetic_order": "ferromagnetic", "kind_of_order_is_decided_in_this_method": false}, "notes_on_the_results": {"notes": ["At Os the calculation gives a contact hyperfine field of −26.1 T, counted as positive along the crystal's net spin moment.", "By Löwdin's projections in the DFT code, Os's d orbitals hold 6.89 electrons, and dxy + dx²−y² − (dxz + dyz)/2 − dz² is −0.56, with z along the axis of Vzz. These counts move charge from anions to cations, so they compare only between sites with like neighbours, and to about 0.03 electron. A positive imbalance makes Vzz more positive, but uneven p orbitals, which aren't counted, often outweigh it.", "The remaining notes are on the crystal's structure and ground state.", "Its volume ends 7% smaller than in the measured structure from which it began. The calculation leaves out thermal and zero-point expansion.", "The magnetic order is undecided, since the lowest states are too close to rank with confidence. The spins lie 7.2 Å or more apart and hardly couple, so they would be paramagnetic at all but the lowest temperatures."]}, "run_times": {"this_property": ["r²SCAN+rVV10 single point with electric field gradients (80 atoms, 48 k-points, spin-polarised): 80 s on 16 vCPUs (Intel Xeon).", "r²SCAN+rVV10 single point (80 atoms, 48 k-points, spin-polarised): 2.6 min on 16 vCPUs (Intel Xeon).", "Together these used 63 vCPU-minutes."]}}